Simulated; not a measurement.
{"formula": "CsK2Sc(PO4)2", "space_group": "P-3m1", "property": "Seebeck coefficient against doping and temperature", "of": {"carriers": "electrons"}, "method": {"name": "Boltzmann equation at a constant relaxation time, on r²SCAN's bands with spin–orbit coupling", "program": "The DFT code and BoltzTraP2 26.3.1", "known_error": "In our only tests with gaps over 1 eV in r²SCAN, on three oxides and TiCoSb, whose gaps reach 2.2 eV, it fell short of all 14 measured coefficients, typically by a third."}, "notes": ["BoltzTraP2 interpolated the bands from 51 k-points that symmetry leaves distinct, and misses further points near the edges by about 3 meV.", "Each mass is that of one parabolic band with as many electrons and the same conductivity or Seebeck coefficient.", "The values without an axis are for grains of all orientations side by side.", "While one sign of carrier conducts, the coefficient depends on how the relaxation time changes with energy, and not on its length. The second set of values has scattering in proportion to the density of states, which in doped crystals missed measurements by more, nearly always falling short, and sometimes had the wrong sign.", "Doping only moves the Fermi level in the static crystal's bands, which is crude at 10²¹ per cm³. Phonon drag and polarons are left out, and whether the crystal can be so doped or so heated isn't calculated.", "The remaining notes are on the crystal's structure and ground state.", "The gap in r²SCAN is typically 20 to 30% too narrow, by our tests."], "caution": "Some of these results are doubtful; see the notes after them.", "structure": {"cell": {"a": 5.507, "c": 7.863}, "sites": [["Cs", "1a", 0, 0, 0], ["K", "2d", "1/3", "2/3", 0.2563], ["Sc", "1b", 0, 0, 0.5], ["P", "2d", "1/3", "2/3", 0.7201], ["O", "2d", "1/3", "2/3", 0.9125], ["O", "6i", 0.1807, 0.8193, 0.6519]], "relaxed_in": "r²SCAN", "starting_structure": "a measured one from the Crystallography Open Database"}, "values": {"net_doping_per_cm3": [1e+18, 1e+19, 1e+20, 1e+21], "seebeck_coefficient_microvolt_per_K": {"300 K": [-558, -361, -177, -60], "600 K": [-673, -475, -284, -139], "900 K": [-756, -558, -363, -191]}, "seebeck_coefficient_with_scattering_by_density_of_states_microvolt_per_K": {"300 K": [-490, -294, -117, -2], "600 K": [-590, -393, -201, -41], "900 K": [-659, -461, -266, -90]}, "seebeck_coefficient_by_axis_microvolt_per_K": {"a": {"300 K": [-562, -366, -182, -62], "600 K": [-679, -482, -290, -143], "900 K": [-761, -563, -368, -195]}, "c": {"300 K": [-523, -325, -133, 5], "600 K": [-598, -400, -204, -34], "900 K": [-658, -460, -263, -79]}}, "conductivity_over_relaxation_time_1e18_per_ohm_m_s": {"300 K": [0.017, 0.17, 1.6, 10], "600 K": [0.012, 0.12, 1.2, 8.8], "900 K": [0.009, 0.09, 0.88, 7.4]}, "conductivity_over_relaxation_time_by_axis_1e18_per_ohm_m_s": {"a": {"300 K": [0.022, 0.22, 2.1, 15], "600 K": [0.017, 0.17, 1.6, 13], "900 K": [0.013, 0.13, 1.3, 11]}, "c": {"300 K": [0.0061, 0.06, 0.5, 1.1], "600 K": [0.0029, 0.029, 0.25, 0.97], "900 K": [0.0014, 0.014, 0.13, 0.7]}}, "fermi_level_above_the_conduction_band_bottom_eV": {"300 K": [-0.1, -0.04, 0.03, 0.17], "600 K": [-0.27, -0.15, -0.03, 0.13], "900 K": [-0.48, -0.31, -0.12, 0.08]}, "conductivity_mass_in_electron_masses": {"300 K": [1.7, 1.7, 1.8, 2.8], "600 K": [2.3, 2.3, 2.4, 3.2], "900 K": [3.1, 3.1, 3.2, 3.8]}, "seebeck_mass_in_electron_masses": {"300 K": [1.6, 1.6, 1.7, 2.0], "600 K": [2.0, 2.0, 2.1, 2.7], "900 K": [2.5, 2.5, 2.6, 3.0]}, "highest_power_factor_over_relaxation_time_1e10_W_per_m_K2_s": {"300 K": 5.1, "600 K": 17, "900 K": 27}, "doping_at_that_power_factor_per_cm3": {"300 K": 2e+20, "600 K": 1e+21, "900 K": 1e+21}, "seebeck_coefficient_at_that_power_factor_microvolt_per_K": {"300 K": -148, "600 K": -139, "900 K": -191}, "gap_of_these_bands_eV": 4.76}, "ground_state": {"method": "r²SCAN", "program": "dft", "energy_above_hull_meV_per_atom": 0, "magnetic_order": "none"}, "notes_on_the_results": {"notes": ["The bands have a gap of 4.76 eV, against a gap of 4.76 eV without spin–orbit coupling.", "Within 0.3 eV of their bottom, the conduction bands have minima at Γ (one valley) and at Γ (one valley, 0.29 eV higher).", "The highest power factor is sought among the dopings of 10¹⁷ to 10²¹ per cm³ that give the coefficient the carriers' own sign, and leave the Fermi level within 0.5 eV of the gap. At 600 and 900 K it is still rising at one of those limits."]}, "run_times": {"this_property": ["r²SCAN+SOC single point with band energies, 2 runs (14 atoms, 48 k-points): 12 s (bands at 31 k-points) and 16 s (bands at 56 k-points) on 16 vCPUs (AMD EPYC).", "BoltzTraP2, band interpolation and Boltzmann transport (14 atoms, 9 bands, 51 irreducible k-points): 4 s on 4 vCPUs (AMD EPYC).", "BoltzTraP2, band interpolation and search for valleys (14 atoms, 9 bands, 51 irreducible k-points): 3 s on 4 vCPUs (AMD EPYC).", "Together these used 7.9 vCPU-minutes."]}}